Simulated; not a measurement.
{"formula": "Pt2AuGa2", "space_group": "P4/mbm", "property": "plasma frequency and Fermi velocity", "method": {"name": "r²SCAN", "program": "The DFT code and BoltzTraP2 26.3.1", "known_error": "In our tests on 28 metals, its plasma frequencies missed the measured ones by 13% in the median and were mostly too high, most of all in the magnets Fe and FeSn, at 1.7 and 2.6 times the measured."}, "notes": ["BoltzTraP2 interpolated the bands from 345 irreducible k-points. The sums over the Fermi surface are at 300 K, without spin–orbit coupling. The plasma frequency is Drude's, unscreened. All electrons are taken to have one mean free path λ, which isn't calculated. Correlations that make electrons heavier are left out."], "values": {"plasma_frequency_eV": 5.55, "rms_fermi_velocity_1e5_m_per_s": 9.48, "resistivity_times_mean_free_path_1e-16_ohm_m2": 16.8, "lowest_plasma_frequency_eV": 4.85, "highest_plasma_frequency_eV": 5.87, "resistivity_times_mean_free_path_along_best_axis_1e-16_ohm_m2": 15.4, "resistivity_times_mean_free_path_along_worst_axis_1e-16_ohm_m2": 20.4}, "structure": {"cell": {"a": 7.445, "c": 2.835}, "sites": [["Pt", "4g", 0.1437, 0.6437, 0], ["Au", "2a", 0, 0, 0], ["Ga", "4h", 0.3454, 0.8454, 0.5]], "relaxed_in": "r²SCAN", "starting_structure": "a calculated one from the Alexandria database"}, "ground_state": {"method": "r²SCAN", "program": "dft", "energy_above_hull_meV_per_atom": 69, "magnetic_order": "none"}, "notes_on_the_results": {"notes": ["The plasma frequency is 5.87 eV in the ab plane and 4.85 along c, with a root mean square of 5.55. On their own k-mesh, these sums have 0.21 states per eV and atom at the Fermi level.", "The resistivity times λ is 15.4 × 10⁻¹⁶ Ω m² in the ab plane and 20.4 along c, with a harmonic mean of 16.8."]}, "run_times": {"this_property": ["r²SCAN single point with band energies (10 atoms, 288 k-points, bands at 60 k-points): 14 s on 4 vCPUs (Intel Xeon).", "r²SCAN single point with band energies, 4 runs (10 atoms, 288 k-points): from 12 s (bands at 320 k-points) to 13 s (bands at 345 k-points) on 16 vCPUs, summing to 51 s.", "BoltzTraP2, band interpolation and Boltzmann transport, 3 runs (10 atoms, 6 bands): from 14 s (147 irreducible k-points) to 21 s (60 irreducible k-points) on 4 vCPUs (Intel Xeon), summing to 52 s.", "Together these used 18 vCPU-minutes."]}}